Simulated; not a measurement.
{"series": "Ions by the loss of Br from CoCl₃₋ₙBrₙ, in the gas", "what_changes": "the number of Cl ligands that Br replaces, n", "about": "These values are gathered from the members' own records, and the series may have further members that aren't given here. A pair of members is compared in the methods that have both. The methods disagree on it if two put it in opposite orders, each by more than any stated margin, and it's otherwise too close to tell if one is within that margin. Signs are counted likewise. A percentage is null where the mean size is within the margin. Agreement between methods doesn't show that they're right.", "quantities": [{"quantity": "the threshold at 0 K of dissociative attachment, with the electron on what is lost, in eV", "methods_and_checks": ["A threshold is the least energy that an electron has to bring for the parts at rest, with no barrier or resonance calculated, and a negative one means that the step gives out energy. Single points in PySCF, in a triple-zeta basis with diffuse functions (quadruple zeta for CCSD(T)), on ωB97X-D3(BJ) structures, with a shared spin–orbit shift and, unless the value is vertical, zero-point energy. A member may never have been made. Each ion has the lowest form that any start reached. Other isomers weren't searched for, and may lie lower. Thresholds of attachment aren't checked against measurements."], "members": [{"member": "e⁻ + CoCl2Br → CoCl2 + Br⁻", "ωB97M-V": -2.25, "PBE0-D3(BJ)": -1.84, "r²SCAN-D4": -1.3, "B2GP-PLYP-D3(BJ)": -2.08, "CCSD(T)": -1.99}, {"member": "e⁻ + CoClBr2 → CoClBr + Br⁻", "ωB97M-V": -2.23, "PBE0-D3(BJ)": -1.81, "r²SCAN-D4": -1.26, "B2GP-PLYP-D3(BJ)": -2.01, "CCSD(T)": -1.94}, {"member": "e⁻ + CoBr3 → CoBr2 + Br⁻", "ωB97M-V": -2.21, "PBE0-D3(BJ)": -1.78, "r²SCAN-D4": -1.23, "B2GP-PLYP-D3(BJ)": -1.93, "CCSD(T)": -1.91}], "agreement": {"margin": 0.05, "all methods": {"on_each_member's_sign": {"agree": 3, "disagree": 0}, "on_each_pair's_order": {"agree": 0, "disagree": 0, "too_close_to_tell": 3}}, "PBE0-D3(BJ) against ωB97M-V": {"on_each_member's_sign": {"agree": 3, "disagree": 0}, "on_each_pair's_order": {"agree": 0, "disagree": 0, "too_close_to_tell": 3}, "mean_difference": 0.42, "mean_absolute_difference_as_percent_of_the_mean_size": 18.8, "mean_absolute_difference_in_changes_between_members_as_percent_of_their_mean_size": null}, "r²SCAN-D4 against ωB97M-V": {"on_each_member's_sign": {"agree": 3, "disagree": 0}, "on_each_pair's_order": {"agree": 0, "disagree": 0, "too_close_to_tell": 3}, "mean_difference": 0.967, "mean_absolute_difference_as_percent_of_the_mean_size": 43.3, "mean_absolute_difference_in_changes_between_members_as_percent_of_their_mean_size": null}, "B2GP-PLYP-D3(BJ) against ωB97M-V": {"on_each_member's_sign": {"agree": 3, "disagree": 0}, "on_each_pair's_order": {"agree": 0, "disagree": 0, "too_close_to_tell": 3}, "mean_difference": 0.223, "mean_absolute_difference_as_percent_of_the_mean_size": 10.0, "mean_absolute_difference_in_changes_between_members_as_percent_of_their_mean_size": null}, "CCSD(T) against ωB97M-V": {"on_each_member's_sign": {"agree": 3, "disagree": 0}, "on_each_pair's_order": {"agree": 0, "disagree": 0, "too_close_to_tell": 3}, "mean_difference": 0.283, "mean_absolute_difference_as_percent_of_the_mean_size": 12.7, "mean_absolute_difference_in_changes_between_members_as_percent_of_their_mean_size": null}}}, {"quantity": "the threshold at 0 K of dissociative ionisation, in eV", "methods_and_checks": ["A threshold is the least energy that an electron has to bring for the parts at rest, with no barrier or resonance calculated, and a negative one means that the step gives out energy. Single points in PySCF, in a triple-zeta basis with diffuse functions (quadruple zeta for CCSD(T)), on ωB97X-D3(BJ) structures, with a shared spin–orbit shift and, unless the value is vertical, zero-point energy. A member may never have been made. Each ion has the lowest form that any start reached. Other isomers weren't searched for, and may lie lower. The check that follows covers only the members that are marked as within it. On 16 measured thresholds of dissociative ionisation (of halomethanes, three hydrides and three carbonyls), ωB97M-V is off by a mean of 0.25 eV (2.1%), which passes the limit of 3% that was set beforehand, as do its trends."], "members": [{"member": "e⁻ + CoCl2Br → CoCl2⁺ + Br + 2 e⁻", "ωB97M-V": 11.8, "PBE0-D3(BJ)": 11.81, "r²SCAN-D4": 11.99, "B2GP-PLYP-D3(BJ)": 11.78, "CCSD(T)": 11.89}, {"member": "e⁻ + CoClBr2 → CoClBr⁺ + Br + 2 e⁻", "ωB97M-V": 11.61, "PBE0-D3(BJ)": 11.62, "r²SCAN-D4": 11.79, "B2GP-PLYP-D3(BJ)": 11.94, "CCSD(T)": 11.84}, {"member": "e⁻ + CoBr3 → CoBr2⁺ + Br + 2 e⁻", "note": "The triplet of CoBr2⁺ lies too close to its quintet to be sure of its spin.", "ωB97M-V": 11.48, "PBE0-D3(BJ)": 11.44, "r²SCAN-D4": 11.63, "B2GP-PLYP-D3(BJ)": 11.35, "CCSD(T)": 11.53}], "agreement": {"margin": 0.05, "all methods": {"on_each_member's_sign": {"agree": 3, "disagree": 0}, "on_each_pair's_order": {"agree": 2, "disagree": 1}}, "PBE0-D3(BJ) against ωB97M-V": {"on_each_member's_sign": {"agree": 3, "disagree": 0}, "on_each_pair's_order": {"agree": 3, "disagree": 0}, "mean_difference": -0.00667, "mean_absolute_difference_as_percent_of_the_mean_size": 0.2, "mean_absolute_difference_in_changes_between_members_as_percent_of_their_mean_size": 15.6}, "r²SCAN-D4 against ωB97M-V": {"on_each_member's_sign": {"agree": 3, "disagree": 0}, "on_each_pair's_order": {"agree": 3, "disagree": 0}, "mean_difference": 0.173, "mean_absolute_difference_as_percent_of_the_mean_size": 1.5, "mean_absolute_difference_in_changes_between_members_as_percent_of_their_mean_size": 12.5}, "B2GP-PLYP-D3(BJ) against ωB97M-V": {"on_each_member's_sign": {"agree": 3, "disagree": 0}, "on_each_pair's_order": {"agree": 2, "disagree": 1}, "mean_difference": 0.06, "mean_absolute_difference_as_percent_of_the_mean_size": 1.4, "mean_absolute_difference_in_changes_between_members_as_percent_of_their_mean_size": 143.8}, "CCSD(T) against ωB97M-V": {"on_each_member's_sign": {"agree": 3, "disagree": 0}, "on_each_pair's_order": {"agree": 2, "disagree": 0, "too_close_to_tell": 1}, "mean_difference": 0.123, "mean_absolute_difference_as_percent_of_the_mean_size": 1.1, "mean_absolute_difference_in_changes_between_members_as_percent_of_their_mean_size": 56.3}}}, {"quantity": "the threshold at 0 K of dissociative attachment, with the electron on what remains, in eV", "methods_and_checks": ["A threshold is the least energy that an electron has to bring for the parts at rest, with no barrier or resonance calculated, and a negative one means that the step gives out energy. Single points in PySCF, in a triple-zeta basis with diffuse functions (quadruple zeta for CCSD(T)), on ωB97X-D3(BJ) structures, with a shared spin–orbit shift and, unless the value is vertical, zero-point energy. A member may never have been made. Each ion has the lowest form that any start reached. Other isomers weren't searched for, and may lie lower. Thresholds of attachment aren't checked against measurements."], "members": [{"member": "e⁻ + CoCl2Br → CoCl2⁻ + Br", "note": "In the reference determinant of B2GP-PLYP-D3(BJ), CoCl2⁻ is a mixture of spins (⟨S²⟩ is 2.17, against 2.00 for a pure triplet), which makes B2GP-PLYP-D3(BJ) less sure.", "ωB97M-V": -1.55, "PBE0-D3(BJ)": -1.0, "r²SCAN-D4": -0.49, "B2GP-PLYP-D3(BJ)": -1.54, "CCSD(T)": -1.21}, {"member": "e⁻ + CoClBr2 → CoClBr⁻ + Br", "note": "ωB97M-V is 0.37 eV from CCSD(T) for this value, so the main value is unsure.", "ωB97M-V": -1.6, "PBE0-D3(BJ)": -1.03, "r²SCAN-D4": -0.5, "B2GP-PLYP-D3(BJ)": -1.58, "CCSD(T)": -1.24}, {"member": "e⁻ + CoBr3 → CoBr2⁻ + Br", "note": "ωB97M-V is 0.38 eV from CCSD(T) for this value, so the main value is unsure.", "ωB97M-V": -1.65, "PBE0-D3(BJ)": -1.06, "r²SCAN-D4": -0.51, "B2GP-PLYP-D3(BJ)": -1.6, "CCSD(T)": -1.27}], "agreement": {"margin": 0.05, "all methods": {"on_each_member's_sign": {"agree": 3, "disagree": 0}, "on_each_pair's_order": {"agree": 0, "disagree": 0, "too_close_to_tell": 3}}, "PBE0-D3(BJ) against ωB97M-V": {"on_each_member's_sign": {"agree": 3, "disagree": 0}, "on_each_pair's_order": {"agree": 1, "disagree": 0, "too_close_to_tell": 2}, "mean_difference": 0.57, "mean_absolute_difference_as_percent_of_the_mean_size": 35.6, "mean_absolute_difference_in_changes_between_members_as_percent_of_their_mean_size": 40.0}, "r²SCAN-D4 against ωB97M-V": {"on_each_member's_sign": {"agree": 3, "disagree": 0}, "on_each_pair's_order": {"agree": 0, "disagree": 0, "too_close_to_tell": 3}, "mean_difference": 1.1, "mean_absolute_difference_as_percent_of_the_mean_size": 68.8, "mean_absolute_difference_in_changes_between_members_as_percent_of_their_mean_size": 80.0}, "B2GP-PLYP-D3(BJ) against ωB97M-V": {"on_each_member's_sign": {"agree": 3, "disagree": 0}, "on_each_pair's_order": {"agree": 1, "disagree": 0, "too_close_to_tell": 2}, "mean_difference": 0.0267, "mean_absolute_difference_as_percent_of_the_mean_size": 1.7, "mean_absolute_difference_in_changes_between_members_as_percent_of_their_mean_size": 40.0}, "CCSD(T) against ωB97M-V": {"on_each_member's_sign": {"agree": 3, "disagree": 0}, "on_each_pair's_order": {"agree": 1, "disagree": 0, "too_close_to_tell": 2}, "mean_difference": 0.36, "mean_absolute_difference_as_percent_of_the_mean_size": 22.5, "mean_absolute_difference_in_changes_between_members_as_percent_of_their_mean_size": 40.0}}}]}